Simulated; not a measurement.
{"formula": "W17O47", "space_group": "P2/m", "property": "relaxed structure and formation energy", "method": {"name": "r²SCAN", "program": "our DFT code", "known_error": "On oxides and halides in our tests, it missed measured formation enthalpies by 0.07 eV per atom and volumes by 1% on average. Its competing phases and elements may have used any of our builds. Put on one zero, their energies agreed within 0.13 meV per atom in nine of ten, but about one magnetic run in fifty ended in another state."}, "notes": ["A learned potential took the relaxation's first steps, and DFT finished it. No distortion of lower symmetry was looked for, except any that an order of spins or orbitals brings, so the crystal may be unstable against one.", "The values with spin–orbit coupling rest on a further run, with no atom moved. All the others leave it out. In our tests on six compounds, our DFT code and VASP differed by 0.01 eV per atom on average in the coupling's effect on the formation energy.", "The hull is built from a list of measured and predicted phases of these elements, in the same method. Most of those were relaxed by a learned potential and then loosely by DFT, which in a few left the potential's cell as it was.", "In our tests the cohesive energies of 22 transition metals missed by 0.4 eV per atom on average, and a compound carries its elements' errors in proportion.", "The states at the Fermi level are averaged over about 0.1 eV.", "A label such as W1 counts that element's sites, in the structure's order.", "The formation energy is relative to bcc W and O₂ molecules.", "Our list of phases has no other structure of this formula, so none was compared."], "caution": "Some of these results are doubtful; see the notes after them.", "values": {"formation_energy_eV_per_atom": -2.306, "energy_above_hull_meV_per_atom": 0, "cohesive_energy_eV_per_atom": 6.51, "band_gap_eV": 0.0, "states_at_fermi_level_per_eV_per_atom": 0.17, "unenhanced_sommerfeld_coefficient_mJ_per_K2_per_mol_of_atoms": 0.4, "density_g_per_cm3": 7.49, "volume_Å3_per_atom": 13.44, "magnetic_order": "none", "kind_of_order_is_decided_in_this_method": false, "list_of_orders": [{"order": "spins opposed in none of the W1–W1 pairs at 3.79 Å, none of the W1–W7 pairs at 7.02 Å and all of the W7–W7 pairs at 8.35 Å (0.2 μB on W)", "energy_meV_per_magnetic_atom": -8.1}, {"order": "parallel spins", "energy_meV_per_magnetic_atom": 0}, {"order": "parallel spins on W1 with the smaller W1 and W7 opposed (0.2 μB on only 1/6 of the W)", "energy_meV_per_magnetic_atom": 3.6}], "formation_energy_with_spin_orbit_eV_per_atom": -2.293, "band_gap_with_spin_orbit_eV": 0.0, "states_at_fermi_level_with_spin_orbit_per_eV_per_atom": 0.16, "dimensions_of_bonding": 3, "is_polar": false, "nearest_neighbours_Å": {"W–O": 1.79}, "neighbours": {"W1, W2, W3, W4, W6, W7 and W8": "6 O at 1.80 to 2.16 Å [WO₆ octahedron, uneven bonds, angles 70 to 107°]", "W5": "7 O at 1.89 to 2.07 Å [WO₇ pentagonal bipyramid]", "W9": "6 O at 1.79 to 2.14 Å [WO₆ octahedron, uneven bonds, angles 70 to 105°]", "O1, O2, O5, O6, O7, O10, O14, O16, O17, O18, O19, O20, O21, O22, O23 and O24": "2 W at 1.80 to 1.99 Å (157 to 180° apart)", "O3 and O11": "2 W at 1.81 to 1.95 Å (151 to 155° apart)", "O4, O9 and O15": "3 W at 1.98 to 2.11 Å", "O8 and O13": "3 W at 1.98 to 2.16 Å", "O12": "2 W at 1.79 and 2.07 Å (152° apart)"}, "shortest_distances_of_other_pairs_Å": {"W–W": 3.25}, "lowest_mixture_of_other_formulas": [{"formula": "W18O49", "space_group": "P2/m", "share_of_atoms": 0.737, "formation_energy_eV_per_atom": -2.3, "structure_is_from": "the Materials Project"}, {"formula": "W9O26", "space_group": "P2/c", "share_of_atoms": 0.263, "formation_energy_eV_per_atom": -2.314, "structure_is_by_analogy": true}], "energy_above_that_mixture_meV_per_atom": -2}, "measured": ["Measured: volume 13.41 Å³/atom (diffraction)."], "structure": {"cell": {"a": 12.332, "b": 3.787, "c": 18.867, "beta": 102.6}, "sites": [["W", "1a", 0, 0, 0], ["W", "2m", 0.0021, 0, 0.1938], ["W", "2m", 0.0788, 0, 0.6238], ["W", "2m", 0.2171, 0, 0.4663], ["W", "2m", 0.2586, 0, 0.785], ["W", "2m", 0.2816, 0, 0.9601], ["W", "2m", 0.3044, 0, 0.2903], ["W", "2m", 0.3911, 0, 0.6497], ["W", "2m", 0.4688, 0, 0.1448], ["O", "1b", 0, 0.5, 0], ["O", "2m", 0.0321, 0, 0.1028], ["O", "2m", 0.0717, 0, 0.3996], ["O", "2m", 0.0922, 0, 0.7337], ["O", "2m", 0.1212, 0, 0.5386], ["O", "2m", 0.1444, 0, 0.2457], ["O", "2m", 0.1581, 0, 0.9992], ["O", "2m", 0.1706, 0, 0.8612], ["O", "2m", 0.2434, 0, 0.6768], ["O", "2m", 0.2782, 0, 0.3841], ["O", "2m", 0.3384, 0, 0.5501], ["O", "2m", 0.3602, 0, 0.1945], ["O", "2m", 0.3715, 0, 0.8822], ["O", "2m", 0.3934, 0, 0.045], ["O", "2m", 0.4121, 0, 0.7638], ["O", "2m", 0.4583, 0, 0.3355], ["O", "2n", 0.0051, 0.5, 0.8053], ["O", "2n", 0.083, 0.5, 0.6294], ["O", "2n", 0.2176, 0.5, 0.4677], ["O", "2n", 0.2583, 0.5, 0.7843], ["O", "2n", 0.2852, 0.5, 0.9574], ["O", "2n", 0.3032, 0.5, 0.2855], ["O", "2n", 0.3877, 0.5, 0.6523], ["O", "2n", 0.4764, 0.5, 0.1422]], "relaxed_in": "r²SCAN", "before_relaxation": {"source": "a calculated one from the Materials Project", "space_group": "P2/m", "cell": {"a": 12.595, "b": 3.856, "c": 19.282, "beta": 102.09}, "sites": [["W", "1a", 0, 0, 0], ["W", "2m", 0.0027, 0, 0.1932], ["W", "2m", 0.0792, 0, 0.6259], ["W", "2m", 0.2115, 0, 0.4652], ["W", "2m", 0.2573, 0, 0.7853], ["W", "2m", 0.2807, 0, 0.9605], ["W", "2m", 0.3054, 0, 0.2879], ["W", "2m", 0.3893, 0, 0.6486], ["W", "2m", 0.4748, 0, 0.1463], ["O", "1b", 0, 0.5, 0], ["O", "2m", 0.0339, 0, 0.1028], ["O", "2m", 0.0702, 0, 0.393], ["O", "2m", 0.0897, 0, 0.7339], ["O", "2m", 0.1181, 0, 0.5398], ["O", "2m", 0.145, 0, 0.2447], ["O", "2m", 0.154, 0, 0.9988], ["O", "2m", 0.1673, 0, 0.8607], ["O", "2m", 0.2418, 0, 0.676], ["O", "2m", 0.2794, 0, 0.3808], ["O", "2m", 0.3396, 0, 0.5514], ["O", "2m", 0.355, 0, 0.1985], ["O", "2m", 0.3707, 0, 0.8849], ["O", "2m", 0.3831, 0, 0.0445], ["O", "2m", 0.409, 0, 0.7615], ["O", "2m", 0.461, 0, 0.3374], ["O", "2n", 0.003, 0.5, 0.8056], ["O", "2n", 0.0842, 0.5, 0.6312], ["O", "2n", 0.212, 0.5, 0.4671], ["O", "2n", 0.2572, 0.5, 0.7845], ["O", "2n", 0.2793, 0.5, 0.9567], ["O", "2n", 0.3042, 0.5, 0.2851], ["O", "2n", 0.3856, 0.5, 0.6529], ["O", "2n", 0.4786, 0.5, 0.143]]}}, "notes_on_the_results": {"notes": ["In r²SCAN+U the crystal comes out ferrimagnetic instead.", "Through its 6 to 7 O, each W shares edges with 0 to 5 W, and corners with 2 to 6 W.", "The relaxed crystal is itself among the listed phases, one from the Materials Project, and the Materials Project or the COD lists a sample in its space group.", "The magnetic order is undecided, since the lowest states are too close to rank with confidence. One of them has a net moment of 1.1 μB per formula unit, and the values are for another.", "No state is clearly lower than this one, of those found from 14 collinear starts. The list's distances and energies, per magnetic atom, are from rougher runs with fewer k-points, on the structure relaxed from parallel spins. With the two compared states relaxed and with the full k-points, this state lies 2.1 meV per magnetic atom below parallel spins. The list leaves out further states, from +3.7 up. The atoms that count as magnetic here are 18% of the W.", "Its Fermi level lies about 1.0 eV above a gap of about 1.5 eV, with 8 electrons between them for every 64 atoms."]}, "run_times": {"relaxation_and_ground_state": ["The learned potential PET-MAD, first guess at the structure, which DFT may not use (64 atoms): 27 s on 4 vCPUs (AMD EPYC).", "Our DFT code, r²SCAN single point, 8 runs (64 atoms, spin-polarised): from 16 s (12 k-points) to 2.9 min (24 k-points, light settings) on 16 vCPUs, summing to 10 min.", "Our DFT code, r²SCAN single point, 3 runs (64 atoms, 24 k-points, light settings): from 29 s to 81 s (spin-polarised) on 4 vCPUs, summing to 2.8 min.", "Our DFT code, r²SCAN single point, 2 runs (64 atoms): 4 s (24 k-points, spin-polarised, light settings) and 4 s (112 k-points) on one H100 GPU.", "Our DFT code, r²SCAN relaxation (64 atoms, 42 k-points, spin-polarised, 6 steps): 1.8 min on 16 vCPUs (AMD EPYC).", "Our DFT code, r²SCAN relaxation (64 atoms, 42 k-points, 8 steps): 5 s on one H100 GPU.", "Our DFT code, r²SCAN single point, 4 runs (spin-polarised, light settings): from 32 s (64 atoms, 24 k-points) to 77 s (128 atoms, 16 k-points) on 16 vCPUs (AMD EPYC), summing to 3.7 min.", "Our DFT code, r²SCAN single point, 3 runs (128 atoms, spin-polarised): from 6 s (16 k-points, light settings) to 8 s (56 k-points) on one H100 GPU, summing to 20 s.", "Our DFT code, r²SCAN single point, 3 runs (64 atoms, spin-polarised, light settings): from 1.8 min to 3.5 min (both of those: 32 k-points) on 4 vCPUs (Intel Xeon), summing to 8.1 min.", "Our DFT code, r²SCAN relaxation (128 atoms, 30 k-points, spin-polarised, 10 steps): 7.1 min on 16 vCPUs (AMD EPYC).", "Our DFT code, r²SCAN relaxation, 2 runs (128 atoms, spin-polarised): 13 s (56 k-points, 5 steps) and 28 s (30 k-points, 15 steps) on one H100 GPU.", "Our DFT code, r²SCAN single point with band energies (64 atoms, 72 k-points, bands at 111 k-points): 79 s on 16 vCPUs (AMD EPYC).", "Our DFT code, r²SCAN single point with density of states (64 atoms, 30 k-points, 240-point k-mesh for the density of states): 65 s on 16 vCPUs (AMD EPYC).", "Our DFT code, r²SCAN+SOC single point with density of states (64 atoms, 30 k-points, 240-point k-mesh for the density of states): 3.6 min on 16 vCPUs (AMD EPYC).", "Together these used 8.4 vCPU-hours and 73 s of an H100."]}}